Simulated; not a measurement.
{"material": "amorphous SiO₂/largely crystalline HfO₂ with an oxide layer of 75% Na and 25% Sn", "family": "dipole layers between amorphous silica and largely crystalline hafnia", "design": {"dopant": "Sn", "codopant": "Na", "share": 75}, "added_cations_1e14_per_cm2": {"Na": 5.44, "Sn": 1.81}, "method": "Learned potentials made this structure. NEP89 quenched the two films, and PET-MAD relaxed them, and then, with every mass set to 25 u, melted the middle of the stack at 5000 K, held it at 3200 K for 4.5 ps, cooled it to 1400 K in 9 ps and then to 100 K, and relaxed it. r²SCAN at 500 eV (PAW, Γ point, dipole correction) then relaxed it for up to 12 steps, towards 0.12 eV/Å. Atoms tagged 0 stayed where the potentials put them, and those tagged 2 moved as one body. The undoped stacks' and crystalline oxides' values were calculated beforehand in the DFT code, with the same PAW files. A threshold shift is the vacuum step of a blank, which is the same stack with a layer of HfO₂, less this stack's.", "check_against_measurements": "This method missed its check: for six elements, differences between mean shifts were 0.32 V off, where 0.25 was allowed and predicting no change gives 0.44. That supports a large change's direction, and not its size. The other quantities are unchecked. No measured shift was compared for Na. No measured shift was compared for Sn.", "limits": "There is no silicon channel, gate metal or fixed charge, and the layer was put at the interface by hand. The potentials have no explicit long-range electrostatics. PET-MAD's energies favour large dipoles more than r²SCAN's do, so it probably exaggerates differences between layers. The slab's free faces can set its gap. The melt's height is fixed by an assumed volume for each oxide, which the added thickness mostly repeats.", "note": "This is one small glass. Its step scatters from glass to glass by 0.6 to 1.2 V, depending on the layer, so only the mean of many is a prediction. A state's shares are as the DFT code divides it among the atoms, and another division would give other shares.", "zero_of_the_shifts": "The blank only adds HfO₂ to HfO₂, which should shift nothing, yet its vacuum step lies 0.26 ± 0.05 V from that of the stack with no layer, for an unknown cause. So the zero of these shifts is unsure by about that much, and those from the blank were mostly more negative than the measured ones.", "threshold_shift_of_all_cells_V": {"mean": -1.238, "standard_error": 0.077, "cells": 121, "mean_from_the_stack_with_no_layer": -0.966}, "r2SCAN": {"vacuum_step_hafnia_less_silica_eV": -1.841, "slab_gap_eV": 2.919, "highest_filled_state_shares": {"O": 0.94, "Si": 0.05, "Hf": 0.0, "Na": 0.01, "Sn": 0.0}, "lowest_empty_state_shares": {"O": 0.52, "Si": 0.02, "Hf": 0.26, "Na": 0.02, "Sn": 0.18}, "threshold_shift_V": 0.161, "largest_force_left_eV_per_angstrom": 0.074, "dopants": {"Na": {"effective_coordination_number": 3.83, "oxygen_bond_angstrom": 2.397, "share_of_its_oxygens_on_Si": 0.63, "share_of_its_oxygens_on_Hf": 0.63}, "Sn": {"effective_coordination_number": 5.2, "oxygen_bond_angstrom": 2.027, "share_of_its_oxygens_on_Si": 0.45, "share_of_its_oxygens_on_Hf": 0.73}}, "Si_O_Si_bridges": 40, "oxygens_on_one_Si": 16, "O_O_bonds": 0}, "structure_from_the_learned_potentials": {"cell_angstrom": [10.5, 10.5, 29.0], "elements": "O O Si O O Si O Si Si O O O Si O O O O O O O O O O Si O O O O O Si Si O Si Si O O O O Si O O O O Si Si O Si Si Si O O Si Si O Si O O O Si O O O Si O Si O O Si O O O Si O O Hf O O O Hf O Hf O O O O O O Hf O O Hf O O O O O Hf O Hf O Hf O Hf O Hf Hf O Hf Hf Hf O Hf O O Hf O O Hf O Hf O Hf O O O O O O O O Hf Hf O Hf O O O O Hf O Hf O O O Na O Na Na O Sn O O O Na O O Sn Na Na", "tags": "101110010000011110111100011001100101111000100010100000101101001000011010121221211211122112111121122211222212222121212122112212211112111222211212111111111111111", "positions_angstrom": [[6.316, 6.952, 11.11], [4.267, 9.809, 9.011], [1.662, 3.882, 13.434], [0.877, 4.752, 14.623], [0.511, 2.741, 13.13], [1.011, 0.326, 6.964], [6.202, 9.382, 7.09], [7.658, 0.123, 12.06], [4.406, 6.244, 7.432], [1.91, 1.123, 5.862], [3.037, 5.492, 7.823], [6.726, 3.792, 5.403], [10.164, 8.204, 6.851], [1.093, 6.403, 10.182], [5.928, 1.71, 15.218], [3.1, 3.325, 13.628], [8.273, 3.306, 11.816], [7.624, 4.59, 7.821], [2.272, 8.512, 10.217], [1.718, 8.998, 12.95], [1.569, 4.949, 12.157], [2.861, 0.094, 11.068], [8.337, 10.475, 8.081], [10.288, 6.881, 9.392], [7.386, 8.302, 9.129], [2.092, 4.069, 9.633], [7.805, 9.103, 11.557], [5.408, 3.419, 7.684], [9.9, 5.67, 8.386], [2.732, 8.98, 11.752], [4.829, 6.739, 11.793], [10.489, 1.35, 7.669], [3.357, 1.663, 6.389], [2.174, 5.315, 10.71], [8.288, 2.269, 6.749], [5.252, 4.734, 15.727], [4.154, 8.218, 12.062], [3.704, 5.906, 10.911], [7.624, 7.798, 10.624], [9.252, 4.658, 5.899], [2.946, 2.609, 7.67], [0.332, 9.541, 6.238], [9.066, 0.794, 12.432], [2.288, 4.052, 7.998], [7.985, 3.82, 6.431], [8.599, 2.178, 9.385], [7.578, 2.574, 10.587], [4.647, 9.438, 7.47], [2.748, 9.906, 9.535], [0.233, 6.815, 6.216], [1.908, 10.267, 8.188], [6.268, 4.406, 8.674], [8.918, 1.454, 7.987], [4.84, 5.424, 6.066], [1.98, 2.383, 16.823], [10.433, 8.205, 8.465], [5.156, 5.932, 13.166], [6.457, 3.651, 10.065], [7.622, 9.087, 7.744], [9.079, 7.038, 10.521], [4.16, 0.255, 6.617], [5.475, 5.844, 8.641], [7.091, 0.596, 14.879], [4.175, 7.852, 7.223], [10.364, 5.351, 6.854], [8.543, 8.26, 6.691], [1.026, 4.237, 6.997], [4.828, 6.038, 14.757], [6.693, 0.077, 13.386], [4.233, 2.712, 5.473], [6.877, 1.156, 11.035], [5.255, 3.833, 6.088], [3.04, 6.239, 17.8], [6.7, 0.723, 23.537], [6.843, 2.437, 19.34], [6.703, 4.222, 23.547], [1.449, 0.721, 23.538], [5.592, 6.206, 17.983], [2.744, 9.463, 23.169], [0.487, 5.595, 17.794], [6.971, 5.977, 19.45], [9.47, 2.471, 21.778], [5.551, 0.817, 19.943], [2.866, 1.872, 18.15], [7.053, 9.949, 15.971], [9.142, 7.723, 23.59], [6.748, 5.969, 21.585], [4.34, 4.476, 18.036], [2.877, 4.249, 19.485], [6.745, 9.473, 21.58], [1.69, 5.965, 19.503], [0.727, 0.726, 19.915], [5.566, 9.224, 17.929], [5.638, 7.717, 20.021], [6.749, 2.479, 21.583], [8.082, 3.968, 14.641], [9.472, 4.162, 18.308], [1.497, 5.967, 21.585], [2.747, 2.467, 23.171], [6.701, 7.724, 23.539], [6.818, 9.681, 19.478], [5.548, 4.367, 19.829], [7.996, 9.469, 23.164], [4.217, 9.465, 21.778], [0.083, 0.721, 22.064], [7.997, 2.469, 23.168], [5.619, 7.319, 15.36], [7.997, 5.97, 23.17], [2.746, 5.964, 23.173], [0.082, 7.72, 22.064], [3.89, 7.717, 23.595], [1.358, 9.331, 19.327], [3.895, 4.215, 23.597], [8.073, 4.09, 19.777], [5.331, 7.717, 22.068], [0.246, 7.549, 19.77], [4.219, 5.967, 21.785], [9.861, 7.496, 17.465], [1.448, 7.716, 23.54], [0.086, 4.22, 22.068], [8.11, 2.938, 17.446], [4.149, 7.857, 18.523], [9.141, 0.717, 23.589], [9.468, 9.471, 21.772], [5.597, 2.904, 17.694], [3.889, 0.712, 23.591], [1.499, 2.477, 21.584], [8.527, 1.318, 14.972], [0.311, 4.179, 19.949], [3.26, 6.334, 14.894], [6.887, 8.115, 16.597], [5.336, 4.219, 22.072], [2.872, 9.343, 18.032], [1.61, 2.531, 19.535], [8.452, 5.835, 18.003], [4.222, 2.469, 21.784], [1.495, 9.468, 21.581], [9.145, 4.218, 23.591], [5.331, 0.717, 22.065], [8.65, 7.679, 15.958], [9.095, 2.65, 13.484], [1.452, 4.22, 23.546], [7.865, 8.133, 18.585], [9.469, 5.97, 21.781], [9.394, 0.807, 17.178], [2.713, 3.878, 16.666], [4.501, 0.629, 17.254], [1.665, 9.51, 15.655], [0.835, 7.415, 16.03], [6.762, 3.381, 15.948], [0.033, 9.353, 17.854], [0.545, 2.749, 17.706], [7.958, 0.763, 19.093], [0.876, 0.621, 12.444], [2.787, 7.649, 19.951], [1.827, 1.288, 15.733], [1.826, 5.701, 16.081], [4.476, 1.754, 13.313], [0.684, 6.989, 13.487]]}, "structure_after_r2SCAN": {"cell_angstrom": [10.5, 10.5, 29.0], "elements": "O O Si O O Si O Si Si O O O Si O O O O O O O O O O Si O O O O O Si Si O Si Si O O O O Si O O O O Si Si O Si Si Si O O Si Si O Si O O O Si O O O Si O Si O O Si O O O Si O O Hf O O O Hf O Hf O O O O O O Hf O O Hf O O O O O Hf O Hf O Hf O Hf O Hf Hf O Hf Hf Hf O Hf O O Hf O O Hf O Hf O Hf O O O O O O O O Hf Hf O Hf O O O O Hf O Hf O O O Na O Na Na O Sn O O O Na O O Sn Na Na", "tags": "101110010000011110111100011001100101111000100010100000101101001000011010121221211211122112111121122211222212222121212122112212211112111222211212111111111111111", "positions_angstrom": [[6.33, 6.938, 11.097], [4.267, 9.809, 9.011], [1.707, 3.846, 13.396], [0.937, 4.703, 14.605], [0.538, 2.727, 13.076], [1.011, 0.326, 6.964], [6.202, 9.382, 7.09], [7.678, 0.108, 12.029], [4.406, 6.244, 7.432], [1.91, 1.123, 5.862], [3.037, 5.492, 7.823], [6.726, 3.792, 5.403], [10.164, 8.204, 6.851], [1.087, 6.398, 10.187], [5.96, 1.742, 15.107], [3.14, 3.273, 13.575], [8.251, 3.291, 11.831], [7.624, 4.59, 7.821], [2.305, 8.476, 10.188], [1.716, 8.933, 12.92], [1.607, 4.943, 12.15], [2.852, 0.065, 11.063], [8.337, 10.475, 8.081], [10.288, 6.881, 9.392], [7.386, 8.302, 9.129], [2.096, 4.063, 9.63], [7.827, 9.092, 11.536], [5.408, 3.419, 7.684], [9.9, 5.67, 8.386], [2.743, 8.946, 11.731], [4.836, 6.72, 11.759], [10.489, 1.35, 7.669], [3.357, 1.663, 6.389], [2.18, 5.312, 10.694], [8.288, 2.269, 6.749], [5.313, 4.708, 15.675], [4.173, 8.199, 12.044], [3.71, 5.902, 10.875], [7.63, 7.786, 10.612], [9.252, 4.658, 5.899], [2.946, 2.609, 7.67], [0.332, 9.541, 6.238], [9.087, 0.778, 12.398], [2.288, 4.052, 7.998], [7.985, 3.82, 6.431], [8.599, 2.178, 9.385], [7.578, 2.57, 10.58], [4.647, 9.438, 7.47], [2.749, 9.889, 9.528], [0.233, 6.815, 6.216], [1.908, 10.267, 8.188], [6.268, 4.406, 8.674], [8.918, 1.454, 7.987], [4.84, 5.424, 6.066], [1.991, 2.361, 16.764], [10.433, 8.205, 8.465], [5.158, 5.874, 13.111], [6.452, 3.641, 10.062], [7.622, 9.087, 7.744], [9.08, 7.025, 10.517], [4.16, 0.255, 6.617], [5.475, 5.844, 8.641], [7.095, 0.586, 14.829], [4.175, 7.852, 7.223], [10.364, 5.351, 6.854], [8.543, 8.26, 6.691], [1.026, 4.237, 6.997], [4.886, 6.005, 14.709], [6.709, 0.05, 13.346], [4.233, 2.712, 5.473], [6.873, 1.152, 11.029], [5.255, 3.833, 6.088], [3.086, 6.211, 17.759], [6.767, 0.701, 23.489], [6.893, 2.413, 19.288], [6.77, 4.201, 23.499], [1.516, 0.699, 23.49], [5.647, 6.189, 17.925], [2.811, 9.442, 23.121], [0.536, 5.567, 17.743], [7.013, 5.967, 19.397], [9.537, 2.449, 21.73], [5.603, 0.802, 19.894], [2.875, 1.822, 18.082], [6.985, 9.96, 15.94], [9.208, 7.701, 23.542], [6.815, 5.948, 21.537], [4.391, 4.445, 17.985], [2.924, 4.224, 19.434], [6.812, 9.451, 21.532], [1.732, 5.94, 19.454], [0.775, 0.709, 19.874], [5.595, 9.201, 17.901], [5.687, 7.69, 19.974], [6.816, 2.457, 21.535], [8.168, 3.947, 14.647], [9.513, 4.147, 18.265], [1.564, 5.945, 21.537], [2.814, 2.445, 23.123], [6.768, 7.702, 23.491], [6.864, 9.659, 19.43], [5.598, 4.345, 19.771], [8.063, 9.448, 23.116], [4.284, 9.444, 21.73], [0.15, 0.699, 22.016], [8.064, 2.447, 23.12], [5.734, 7.269, 15.266], [8.064, 5.948, 23.122], [2.812, 5.943, 23.125], [0.149, 7.698, 22.016], [3.957, 7.695, 23.548], [1.392, 9.321, 19.274], [3.962, 4.193, 23.549], [8.126, 4.067, 19.736], [5.398, 7.695, 22.02], [0.298, 7.522, 19.725], [4.286, 5.945, 21.737], [9.901, 7.481, 17.401], [1.515, 7.695, 23.492], [0.153, 4.198, 22.02], [8.147, 2.92, 17.407], [4.175, 7.834, 18.49], [9.208, 0.695, 23.541], [9.535, 9.449, 21.724], [5.636, 2.869, 17.638], [3.956, 0.69, 23.543], [1.566, 2.455, 21.536], [8.546, 1.279, 14.929], [0.358, 4.159, 19.906], [3.334, 6.344, 14.913], [6.906, 8.11, 16.557], [5.403, 4.197, 22.024], [2.906, 9.319, 17.991], [1.657, 2.518, 19.482], [8.501, 5.825, 17.958], [4.288, 2.448, 21.736], [1.562, 9.446, 21.534], [9.212, 4.196, 23.543], [5.398, 0.695, 22.018], [8.687, 7.749, 15.918], [9.135, 2.624, 13.455], [1.519, 4.198, 23.498], [7.912, 8.119, 18.544], [9.536, 5.948, 21.733], [9.459, 0.785, 17.105], [2.754, 3.846, 16.627], [4.525, 0.599, 17.177], [1.708, 9.483, 15.608], [0.866, 7.37, 15.975], [6.811, 3.358, 15.903], [0.075, 9.33, 17.809], [0.578, 2.744, 17.666], [8.003, 0.738, 19.033], [0.922, 0.574, 12.496], [2.835, 7.622, 19.918], [1.763, 1.276, 15.677], [1.88, 5.672, 16.038], [4.665, 1.881, 13.004], [0.602, 6.968, 13.463]]}, "run_times": ["melt and quench of 2 cells with the learned potential PET-MAD, 64 runs (159 atoms): 3,221 to 5,228 s each on 4 vCPUs (AMD EPYC, Intel Xeon).", "r²SCAN relaxation, 124 runs (159 atoms): 97 to 925 s each on 16 vCPUs (AMD EPYC, Intel Xeon).", "HSE06 single point, 4 runs (159 atoms): 355 to 766 s each on 16 vCPUs (AMD EPYC, Intel Xeon)."]}